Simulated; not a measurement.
{"formula": "Rb3NpO4(OH)2·3H2O", "space_group": "C2/c", "property": "lattice thermal conductivity", "of": {"temperature_K": 600}, "method": {"name": "the phonons' Boltzmann equation with three-phonon, four-phonon and isotope scattering, and wave-like tunnelling between branches, on forces from r²SCAN", "program": "The DFT code, phono3py 4.13 and FourPhonon 1.3, with our own scripts for the force constants", "known_error": "In our tests near 300 K, some in PBEsol, crystals that were too anharmonic for this method or had imaginary modes came out at 0.3 to 4 times the measured value."}, "notes": ["The crystal is taken as perfectly ordered, and any mixing of its elements on one kind of site, as in a solid solution, would usually lower the conductivity, and greatly if their masses differ widely.", "An element's sites are numbered in the order in which the structure lists them.", "Np is taken as one isotope, and the defects that radioactive decay leaves in a real crystal, which lower its conductivity, are left out.", "Wavevectors q are in the reciprocal axes of the conventional cell.", "The vibrations are calculated without spin–orbit coupling, which can shift them with such heavy atoms.", "We haven't tested the vibrations of any compound of Np, Pu, Am or Cm against measurement.", "The remaining notes are on the crystal's structure and ground state.", "Where empty 5f levels set the gap, that in r²SCAN can be far narrower than a hybrid functional's, and we haven't tested it against measurement.", "With spin–orbit coupling a gap in r²SCAN is usually too narrow, so it needn't be nearer the real one than the gap without."], "caution": "Some of these results are doubtful; see the notes after them.", "structure": {"cell": {"a": 12.204, "b": 11.001, "c": 7.824, "beta": 92.11}, "sites": [["Rb", "4e", 0, 0.0612, 0.25], ["Rb", "8f", 0.2, 0.4081, 0.4575], ["Np", "4c", 0.25, 0.25, 0], ["O", "4e", 0, 0.5126, 0.25], ["O", "8f", 0.0744, 0.3458, 0.9959], ["O", "8f", 0.0766, 0.1764, 0.5715], ["O", "8f", 0.1872, 0.117, 0.876], ["O", "8f", 0.2211, 0.1745, 0.2079], ["H", "8f", 0.0179, 0.2388, 0.5568], ["H", "8f", 0.0299, 0.4313, 0.842], ["H", "8f", 0.0561, 0.3896, 0.0987], ["H", "8f", 0.1028, 0.1764, 0.6909]], "relaxed_in": "r²SCAN", "starting_structure": "a calculated one from the Materials Project"}, "values": {"conductivity_W_per_m_K": null}, "ground_state": {"method": "r²SCAN", "program": "dft", "energy_above_hull_meV_per_atom": 0, "magnetic_order": "none"}, "notes_on_the_results": {"notes": ["The conductivity isn't settled, since at 600 K the calculated widths of its phonons are on average 43.6% of their frequencies, counting none as over 100%, and we trust this perturbation theory only up to 8%. Without four-phonon scattering, whose calculated rates are unsure once they are so high, the mean width would be 11.9%. The fitted force constants give no imaginary phonon.", "The solution itself came to 1.55 W/(m K), as a mean over directions. That and the figures below may be far off, and count as no values. In our tests, crystals that were too anharmonic mostly came out at 0.4 to 0.9 times their measured conductivities, but CuI at 4 times. The force constants were fitted to the forces in 70 randomly displaced supercells, with Born charges found by perturbation theory with r²SCAN.", "By direction, the solution came to 1.06 W/(m K) along a, 1.37 along b and 2.20 along c, and its principal values are 0.96, 1.37 and 2.32. The lowest lies 16° from a.", "The heat capacity is 2.53 MJ/(m³ K). In displacements as large as classical thermal motion's, the cubic forces are 28% of the harmonic ones. The strongest bonds set that figure, which says little of a loosely held atom. Over all the modes, most of which carry little heat, the phonons' widths are on average 43.6% of their frequencies, and would be 11.9% without four-phonon scattering. Four-phonon collisions make 51% of the scattering of those that carry the heat.", "Half of the heat is carried by phonons below 30 cm⁻¹, and nine tenths below 268, in a spectrum that reaches 3643 and whose widest gap runs from 1742 to 2853. Half is carried by free paths of over 1.2 nm, in modes that hold 0.55% of the heat capacity. Half is carried by phonons that are faster than 1.4 km/s, and half by those that live longer than 0.75 ps. These medians follow whichever modes still carry the heat, so more scattering can raise them. Those figures are of the mean over directions. In the worst one, half of the heat is carried by modes that hold 0.21% of the heat capacity, and the carriers' velocities have a median component that way of 1.1 km/s, and their lifetimes a median of 1.2 ps. In the best, those are 0.58%, 1.1 km/s and 0.66 ps.", "By frequency, in steps of 50 cm⁻¹ from zero, the shares of the heat are 72, 11, 3, 2, 1, 2 and 4%, with 5% above 350. By branch, counted from the lowest at each wavevector, the first 6 carry 23, 24, 19, 4, 2 and 1%, and the other 120 together 28%.", "These are the 8 modes with the largest shares of the heat on this mesh of 90 wavevectors, each with its number of equivalent wavevectors, its frequency, speed and lifetime, and their joint share: branch 3 at q = (1/3, 0, 0), ×2, 30 cm⁻¹, 2.9 km/s, 1.9 ps, 7.3%; branch 1 at q = (1/3, 0, 0), ×2, 14 cm⁻¹, 1.9 km/s, 3.2 ps, 5.0%; branch 2 at q = (1/3, 1/3, 0), ×4, 23 cm⁻¹, 1.6 km/s, 2.1 ps, 4.4%; branch 2 at q = (1/3, 0, 0), ×2, 16 cm⁻¹, 1.7 km/s, 3.2 ps, 4.3%; branch 3 at q = (0, 1/3, 0), ×2, 32 cm⁻¹, 2.8 km/s, 1.0 ps, 4.1%; branch 3 at q = (0, 0, 1/5), ×2, 30 cm⁻¹, 3.5 km/s, 0.76 ps, 3.6%; branch 1 at q = (1/3, 1/3, 0), ×4, 20 cm⁻¹, 1.4 km/s, 1.5 ps, 2.2%; branch 1 at q = (0, 1/3, 1/5), ×4, 19 cm⁻¹, 1.4 km/s, 1.3 ps, 2.2%. The modes nearest Γ also stand for the longer waves that the mesh misses, so their shares, and those of the lowest frequencies, depend on the mesh. The four-phonon rates are sampled at random, so the lifetime and share of a mode that is scattered mostly that way can be far off.", "It would be 7% higher without four-phonon scattering, the same with one isotope of each element, and the same by relaxation times. Tunnelling between modes gives 95% of it, or 1.5 W/(m K), which is left out of the shares of the heat above. In grains of 100 nm, whose walls scatter every phonon, it is 1.55 W/(m K), or 100% as much. That includes 1.5 W/(m K) of tunnelling, which was calculated again with the walls' scattering added to the modes' widths. Of the heat in those grains, tunnelling aside, half is carried below 30 cm⁻¹ and nine tenths below 270, and the lowest three branches carry 65%. With tunnelling, the conductivity within such a grain is 1.06 W/(m K) along a, 1.37 along b and 2.19 along c. Tunnelling isn't calculated again for the mean values without four-phonon scattering and with one isotope of each element, but is held at 1.5 W/(m K).", "By the fitted force constants, the lowest optical mode at Γ is 42 cm⁻¹, with 54% of its kinetic energy on Np, 25% on Rb (23% on Rb2) and 21% on O; and the lowest mode of the waves that double the cell, at q = (1/2, 1/2, 0), is 26 cm⁻¹, with 44% of its kinetic energy on Rb (25% on Rb2 and 18% on Rb1), 36% on Np and 20% on O. Under 40 cm⁻¹ the fit can be off by tens of cm⁻¹, and can hide a weak instability. A mode can be low because its atoms are heavy, so these shares needn't show which atom is held most loosely.", "At 600 K its phonons are strongly damped. Heat then also shifts their frequencies, which is left out, and can change the value by a third or more. The widths and the four-phonon share may be too high, and the conductivity too low, since the crystal has stiff bonds, with phonons up to 3643 cm⁻¹, and where such bonds swing, as in a molecular ion, this method can overstate four-phonon scattering. Hydrogen's zero-point motion is large, and its effect on the force constants is left out. In our test, r²SCAN gave LiH 1.5 times its measured conductivity, and NaH 3 times a pressed pellet's.", "A separate calculation of its harmonic spectrum, by frozen waves, found no imaginary mode at its own wavevectors."]}, "run_times": {"this_property": ["Drawing of randomly displaced supercells: 6 s on 4 vCPUs (AMD EPYC).", "r²SCAN single point, 74 runs: from 54 s (126 atoms, 4 k-points) to 16 min (210 atoms, 12 k-points) on 16 vCPUs (AMD EPYC), summing to 3.3 h.", "r²SCAN DFPT permittivity and Born charges with their ground state (42 atoms, 30 k-points, 60-point k-mesh for the field's response in a reduced basis): 6.2 min on 16 vCPUs (AMD EPYC).", "phono3py and FourPhonon, phonon Boltzmann transport with three-phonon scattering and randomly sampled four-phonon processes, after a fit of force constants to given forces (42 atoms, 90 three-phonon q-points): 15 min on 16 vCPUs (Intel Xeon).", "Together these used 58 vCPU-hours."]}}